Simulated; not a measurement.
{"formula": "La2SnSe4", "space_group": "C2/m", "property": "infrared spectrum", "method": {"name": "r²SCAN+rVV10, from the harmonic vibrations at Γ and the Born charges, with the response to a field in r²SCAN", "program": "dft", "known_error": "In our tests of r²SCAN on 200 measured infrared and Raman lines of 41 crystals, half of the frequencies were within 1.6% and nine in ten within 7%, soft ones worst, but no intensity was compared with a measurement."}, "notes": ["By symmetry, the optical modes are 6Ag + 3Bg, seen in Raman spectra alone; and 3Au + 6Bu, seen in infrared spectra alone.", "Only a few kinds of bond are examined in naming a mode's motion, so it may also stretch others.", "The lines are at their harmonic, transverse frequencies. Stability away from Γ wasn't calculated. Intensities are areas, averaged over directions and for a mole of the formula as it's written. A relative one has the largest as 100, and is null where symmetry forbids the line. Brackets give the direction of the field that is absorbed. Only the main shares of the kinetic energy are given.", "The values leave out spin–orbit coupling.", "The remaining notes are on the crystal's structure and ground state.", "The gap in r²SCAN+rVV10 is typically 20 to 30% too narrow, by our tests."], "caution": "Some of these results are doubtful; see the notes after them.", "values": {"infrared_active_lines": 9, "strongest_line_cm-1": 139, "its_intensity_km_per_mol": 587, "total_intensity_km_per_mol": 2818, "highest_polar_longitudinal_frequency_cm-1": 216, "lines": [{"frequency_cm-1": 21, "symmetry": "Au (∥ b)", "relative_intensity": 32, "raman_active": false, "kinetic_energy": "Sn 83%"}, {"frequency_cm-1": 62, "symmetry": "Bg", "relative_intensity": null, "raman_active": true, "kinetic_energy": "La 65%, Se 35%"}, {"frequency_cm-1": 64, "symmetry": "Ag", "relative_intensity": null, "raman_active": true, "kinetic_energy": "La 67%, Se 33%"}, {"frequency_cm-1": 74, "symmetry": "Bu (⊥ b)", "relative_intensity": 98, "raman_active": false, "kinetic_energy": "Sn 56%, Se 33%"}, {"frequency_cm-1": 76, "symmetry": "Bu (⊥ b)", "relative_intensity": 9, "raman_active": false, "kinetic_energy": "Se 74%"}, {"frequency_cm-1": 92, "symmetry": "Au (∥ b)", "relative_intensity": 75, "raman_active": false, "kinetic_energy": "Se 82%, La 18%", "motion": "stretches La–Se"}, {"frequency_cm-1": 98, "symmetry": "Bu (⊥ b)", "relative_intensity": 36, "raman_active": false, "kinetic_energy": "Sn 66%, Se 31%"}, {"frequency_cm-1": 100, "symmetry": "Ag", "relative_intensity": null, "raman_active": true, "kinetic_energy": "Se 89%"}, {"frequency_cm-1": 119, "symmetry": "Ag", "relative_intensity": null, "raman_active": true, "kinetic_energy": "Se 68%, La 32%"}, {"frequency_cm-1": 123, "symmetry": "Bg", "relative_intensity": null, "raman_active": true, "kinetic_energy": "Se 99%"}, {"frequency_cm-1": 126, "symmetry": "Ag", "relative_intensity": null, "raman_active": true, "kinetic_energy": "Se 73%, La 27%", "motion": "stretches La–Se"}, {"frequency_cm-1": 139, "symmetry": "Au (∥ b)", "relative_intensity": 67, "raman_active": false, "kinetic_energy": "Se 66%, La 34%", "motion": "stretches La–Se"}, {"frequency_cm-1": 139, "symmetry": "Bu (⊥ b)", "relative_intensity": 100, "raman_active": false, "kinetic_energy": "Se 48%, La 43%", "motion": "stretches La–Se"}, {"frequency_cm-1": 139, "symmetry": "Bg", "relative_intensity": null, "raman_active": true, "kinetic_energy": "Se 66%, La 34%", "motion": "stretches La–Se"}, {"frequency_cm-1": 150, "symmetry": "Bu (⊥ b)", "relative_intensity": 16, "raman_active": false, "kinetic_energy": "Se 42%, La 41%, Sn 17%", "motion": "stretches La–Se"}, {"frequency_cm-1": 153, "symmetry": "Bu (⊥ b)", "relative_intensity": 48, "raman_active": false, "kinetic_energy": "Se 84%"}, {"frequency_cm-1": 165, "symmetry": "Ag", "relative_intensity": null, "raman_active": true, "kinetic_energy": "Se 88%"}, {"frequency_cm-1": 175, "symmetry": "Ag", "relative_intensity": null, "raman_active": true, "kinetic_energy": "La 51%, Se 49%", "motion": "stretches La–Se"}]}, "structure": {"cell": {"a": 15.11, "b": 4.352, "c": 7.679, "beta": 117.2}, "sites": [["La", "4i", 0.2826, 0, 0.2888], ["Sn", "2a", 0, 0, 0], ["Se", "4i", 0.1224, 0, 0.4307], ["Se", "4i", 0.3574, 0, 0.99]], "relaxed_in": "r²SCAN+rVV10", "starting_structure": "a calculated one from the Alexandria database"}, "ground_state": {"method": "r²SCAN+rVV10", "program": "dft", "energy_above_hull_meV_per_atom": 146, "magnetic_order": "none"}, "notes_on_the_results": {"notes": ["The second strongest line, at 74 cm⁻¹, is 98% as strong as the strongest, so a small error could make them change places.", "The Born charges, as means over directions and each element's atoms, are 4.21 for La, 4.14 for Sn and −3.14 for Se. A line's dipole needn't follow from the mean Born charges, since their principal values run from 2.60 to 5.25 for Sn and from −4.32 to −1.63 for Se.", "The remaining notes are on the crystal's structure and ground state.", "Another structure of this formula, one built by analogy in space group I-42d, lies 106 meV per atom below the crystal."]}, "run_times": {"this_property": ["r²SCAN+rVV10 finite-difference Γ-point phonons with their ground state (7 atoms, 72 k-points): 70 s on 16 vCPUs (Intel Xeon).", "r²SCAN DFPT permittivity and Born charges with their ground state (7 atoms, 72 k-points, further k-points of its own for the field's response): 40 s on 16 vCPUs (Intel Xeon).", "Together these used 29 vCPU-minutes."]}}